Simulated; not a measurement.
{"formula": "LiMnPO4", "space_group": "Pnma", "property": "relaxed structure and ground state", "method": {"name": "r²SCAN+D3", "program": "dft", "in_general": "The crystal is relaxed with density functional theory in a plane-wave PAW code, using r²SCAN+D3, with spin. That is r²SCAN, a meta-GGA functional, with the D3(BJ) correction for dispersion forces. DFT starts from a learned potential's guess (PET-MAD or PET-OMat) where that lies near the starting structure, and from the starting structure too where the guess goes far. A few collinear magnetic orders are tried wherever a moment survives, and the relaxation keeps the starting symmetry unless such an order lowers it. All this is at 0 K, for perfectly ordered crystals, without zero-point energy, spin–orbit coupling or a Hubbard U. D3 adds an attraction between pairs of atoms, whose strength goes by their elements and their numbers of neighbours. It is used with Becke–Johnson damping and without its three-body term. D4 has one, but its pair terms differ too, since they depend on charges and have other fitted numbers. In the binding between layers, chains or molecules, that difference outweighed the triples in about half of 38 crystals that we compared. For some elements the pairs' strength can change abruptly with the number of neighbours, which put steps of up to 75 meV per atom in the energies of their measured crystals as we scaled the cells. Such steps turned up with Cr, Mn, Fe, Co, Ni, Ge, Mo, Tc, Ru, Pd, In, Sn, W, Re, Tl and Pb, though seldom with some of them."}, "notes": ["The dispersion term of r²SCAN+D3 can change abruptly with an atom's number of neighbours. As we scaled measured crystals' cells, this put steps of up to 75 meV per atom in the energies of some with Mn. We didn't check this crystal or its elements' references for such a step. One could make its cell and energy wrong."], "caution": "Some of these results are doubtful; see the notes after them.", "structure": {"cell": {"a": 10.377, "b": 6.074, "c": 4.699}, "sites": [["Li", "4a", 0, 0, 0], ["Mn", "4c", 0.219, 0.25, 0.4685], ["P", "4c", 0.4096, 0.25, 0.9091], ["O", "4c", 0.047, 0.25, 0.7157], ["O", "4c", 0.4065, 0.25, 0.2332], ["O", "8d", 0.1604, 0.5481, 0.2764]], "relaxed_in": "r²SCAN+D3", "starting_structure": "a measured one from the Crystallography Open Database", "before_relaxation": {"space_group": "Pnma", "cell": {"a": 10.46, "b": 6.1, "c": 4.744}, "sites": [["Li", "4a", 0, 0, 0], ["Mn", "4c", 0.2183, 0.25, 0.4719], ["P", "4c", 0.4077, 0.25, 0.9081], ["O", "4c", 0.0439, 0.25, 0.7073], ["O", "4c", 0.4032, 0.25, 0.2336], ["O", "8d", 0.1609, 0.5492, 0.2781]]}}, "values": {"volume_Å3_per_atom": 10.58, "density_g_per_cm3": 3.52, "formation_energy_eV_per_atom": -2.477, "band_gap_eV": 3.55, "least_direct_gap_eV": 3.71, "magnetic_order": "antiferromagnetic", "net_spin_moment_μB_per_formula_unit": 0.0, "largest_atomic_spin_moment_μB": 4.19}, "measured": ["Measured at an unlisted temperature: a = 10.460 Å, b = 6.100 Å and c = 4.744 Å (Geller and Durand, Acta Crystallographica, 1960; COD 9011037). The relaxed volume is 2.1% smaller. In the measured cell, the relaxed fractional coordinates put every atom within 0.06 Å of its measured place."], "notes_on_the_results": {"notes": ["Relaxed LiMnPO₄: space group Pnma, 28 atoms in the primitive cell, 10.58 Å³ per atom, 3.52 g/cm³", "Neighbours: Li has 6 O (2 at 2.08, 2 at 2.13 and 2 at 2.20 Å) [LiO₆ octahedron, angles 72 to 108°]. Mn has 6 O at 2.11 to 2.27 Å [MnO₆ octahedron, angles 65 to 118°]. P has 4 O (1 at 1.52, 1 at 1.54 and 2 at 1.56 Å). O1 has 1 P at 1.54 Å, 2 Li at 2.08 Å and 1 Mn at 2.13 Å. O2 has 1 P at 1.52 Å, 2 Li at 2.20 Å and 1 Mn at 2.24 Å. O3 has 1 P at 1.56 Å, 2 Mn at 2.11 and 2.27 Å and 1 Li at 2.13 Å. The shortest Li–Li distance is 3.04 Å, Li–Mn 3.29 Å and Mn–Mn 3.89 Å.", "Formation energy: −2.477 eV per atom, from bcc Li (space group Im-3m), antiferromagnetic δ-Mn (space group Im-3m, not its usual form), black P (space group Cmce; measured enthalpies usually start from red P or else from white P, which lies higher) and O₂ molecules.", "D3's coefficients for Mn aren't steady in this crystal. As its lengths go from 85% to 102%, their change moves D3's energy by 27 meV per atom, by the program s-dftd3. In our tests of HSE06+D3, crystals in which it moved by over 8 meV per atom typically came out 2% larger in volume than in r²SCAN+rVV10, and others 3% smaller. So this cell and its energy may be false.", "Magnetism: antiferromagnetic, with no net moment. Spins are opposed in all of the Mn–Mn pairs at 3.89 Å and in none at 4.70 Å. The spins form alternating (010) layers, 3.0 Å apart. The moments within atomic spheres, whose radii are about 0.4 of each atom's shortest bond and so grow with it, are Mn ±4.19 μB.", "This is the lowest state found from 13 collinear starts. On the structure relaxed from parallel spins, rougher runs with fewer k-points give the states these energies in meV per Mn, by the share of Mn–Mn pairs that are opposed: this order (all at 3.89 Å, none at 4.70 Å and all at 5.47 Å), −22; all at 3.89 Å, none at 4.70 Å and none at 5.47 Å, −18.7; half at 3.89 Å, all at 4.70 Å and all at 5.47 Å, −12.8; half at 3.89 Å, none at 4.70 Å and half at 5.47 Å, −12.8; parallel, 0. With the full k-points, and relaxed only where that promised a gain, this state lies 21 meV per Mn below parallel spins. Relaxing this order promised next to no gain, so its structure is the one to which the parallel start relaxed. The list leaves out further states, from −12.8 up.", "Band gap (r²SCAN+D3): 3.55 eV, indirect, from the zone-boundary point k = (0, 0.5, 0) to Γ. The least direct gap is 3.71 eV, at Γ. Here k is in the reciprocal axes of the conventional cell."], "on_the_method": {"caveats": ["D3's coefficients for Mn aren't steady in this crystal. As its lengths go from 85% to 102%, their change moves D3's energy by 27 meV per atom, by the program s-dftd3. In our tests of HSE06+D3, crystals in which it moved by over 8 meV per atom typically came out 2% larger in volume than in r²SCAN+rVV10, and others 3% smaller. So this cell and its energy may be false.", "D3's coefficients change steeply with this crystal's size, which may have given it a false cell, energy, modulus or magnetic order."]}}, "run_times": {"this_calculation": ["The learned potential PET-OMat, first guess at the structure, which DFT may not use (28 atoms): 9 s on 4 vCPUs (AMD EPYC).", "r²SCAN+D3 single point, 10 runs (28 atoms, spin-polarised): from 12 s (24 k-points, light settings) to 20 s (36 k-points) on 4 vCPUs (AMD EPYC), summing to 2.7 min.", "r²SCAN+D3 single point, 10 runs (spin-polarised): from 7 s (56 atoms, 12 k-points, light settings) to 27 s (56 atoms, 15 k-points, light settings) on 16 vCPUs, summing to 2.3 min.", "r²SCAN+D3 relaxation (28 atoms, 36 k-points, spin-polarised, 7 steps): 10 s on 16 vCPUs (AMD EPYC).", "r²SCAN+D3 single point with band energies, 3 runs (28 atoms, 126 k-points, spin-polarised): from 15 s (bands at 7 k-points) to 2.5 min (bands at 73 k-points) on 16 vCPUs, summing to 3.2 min.", "s-dftd3, D3 dispersion energies at several volumes (28 atoms): 1 s on 4 vCPUs (AMD EPYC).", "Together these used 1.7 vCPU-hours."]}}